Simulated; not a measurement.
{"formula": "MgInGaTe4", "space_group": "I-4", "property": "band gap under pressure", "method": {"name": "r²SCAN+rVV10, from cells of slightly less and more volume with the shape and atoms relaxed, at 0 K", "program": "dft", "known_error": "In our tests of r²SCAN on nine mostly stiff crystals without moments, the gap's dE/d ln V was on average 1.0 eV from the measured one and its dE/dP 7 meV per GPa, though a soft crystal's error per GPa can be many times that."}, "notes": ["The slopes leave out spin–orbit coupling, which can change them.", "The remaining notes are on the crystal's structure and ground state.", "The gap in r²SCAN+rVV10 is typically 20 to 30% too narrow, by our tests.", "With spin–orbit coupling a gap in r²SCAN+rVV10 is usually too narrow, so it needn't be nearer the real one than the gap without."], "caution": "Some of these results are doubtful; see the notes after them.", "values": {"gap_slope_with_pressure_meV_per_GPa": -87.9, "gap_slope_with_log_volume_eV": 2.65, "least_direct_gap_slope_with_log_volume_eV": null, "hydrostatic_bulk_modulus_GPa": 30.2}, "structure": {"cell": {"a": 6.189, "c": 12.177}, "sites": [["Mg", "2a", 0, 0, 0], ["In", "2c", 0, 0.5, 0.25], ["Ga", "2b", 0, 0, 0.5], ["Te", "8g", 0.2128, 0.2621, 0.6313]], "relaxed_in": "r²SCAN+rVV10", "starting_structure": "a calculated one, made by putting other elements into a structure from the Materials Project or the Crystallography Open Database and relaxing it with the learned potential PET-OMat"}, "ground_state": {"method": "r²SCAN+rVV10", "program": "dft", "energy_above_hull_meV_per_atom": 0, "band_gap_eV": 1.73, "band_gap_with_spin_orbit_eV": 1.48, "magnetic_order": "none"}, "notes_on_the_results": {"notes": ["With 2% less and more volume (steps of 0.02 in ln V), and the shape and atoms relaxed, the pressure changes by +0.64 and −0.57 GPa, which is a bulk modulus of 30.2 GPa. Each 1% of volume changes a by 0.34% and c by 0.31%.", "The r²SCAN+rVV10 gap changes by −54 meV when squeezed and by +52 meV when stretched, so dE/d ln V is 2.65 eV and dE/dP is −87.9 meV per GPa.", "The least direct gap changes by −2 meV when squeezed and by −18 meV when stretched. Those make no single slope. The squeezed side alone gives a dE/d ln V of 0.12 eV and the stretched side −0.89, and neither counts as a result."]}, "run_times": {"this_property": ["r²SCAN+rVV10 relaxation in a fixed cell, 5 runs (7 atoms, 200 k-points): from 8 s (1 step) to 16 s (4 steps) on 16 vCPUs (AMD EPYC), summing to 59 s.", "r²SCAN+rVV10 single point with band energies, 3 runs (7 atoms, 36 k-points, bands at 37 k-points): 15 to 16 s each on 4 vCPUs (AMD EPYC), summing to 46 s.", "Together these used 19 vCPU-minutes."]}}